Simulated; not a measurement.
{"formula": "SrAg2Te2", "space_group": "P-3m1", "property": "Seebeck coefficient against doping and temperature", "of": {"carriers": "holes"}, "method": {"name": "Boltzmann equation at a constant relaxation time, on HSE06's bands with spin–orbit coupling, as our own script fitted them to its levels and r²SCAN's", "program": "The DFT code and BoltzTraP2 26.3.1", "known_error": "In our only tests with gaps over 1 eV in r²SCAN, on three oxides and TiCoSb, whose gaps reach 2.2 eV, it fell short of all 14 measured coefficients, typically by a third."}, "notes": ["BoltzTraP2 interpolated the bands from 85 k-points that symmetry leaves distinct, and misses further points near the edges by about 1 meV.", "Each mass is that of one parabolic band with as many holes and the same conductivity or Seebeck coefficient.", "The values without an axis are for grains of all orientations side by side.", "While one sign of carrier conducts, the coefficient depends on how the relaxation time changes with energy, and not on its length. The second set of values has scattering in proportion to the density of states, which in doped crystals missed measurements by more, nearly always falling short, and sometimes had the wrong sign.", "Doping only moves the Fermi level in the static crystal's bands, which is crude at 10²¹ per cm³. Phonon drag and polarons are left out, and whether the crystal can be so doped or so heated isn't calculated.", "The remaining notes are on the crystal's structure and ground state.", "r²SCAN+rVV10 puts Cu's and Ag's filled d levels too high, so such a compound's gap is typically 0.6 to 1.1 eV too narrow, and can close.", "With spin–orbit coupling a gap in r²SCAN+rVV10 is usually too narrow, so it needn't be nearer the real one than the gap without."], "caution": "Some of these results are doubtful; see the notes after them.", "values": {"net_doping_per_cm3": [1e+18, 1e+19, 1e+20, 1e+21], "seebeck_coefficient_microvolt_per_K": {"300 K": [372, 203, 102, 27], "600 K": [524, 333, 170, 54], "900 K": [598, 402, 219, 79]}, "seebeck_coefficient_with_scattering_by_density_of_states_microvolt_per_K": {"300 K": [269, 100, 53, 9], "600 K": [405, 218, 96, 19], "900 K": [490, 297, 139, 31]}, "seebeck_coefficient_by_axis_microvolt_per_K": {"a": {"300 K": [358, 187, 97, 28], "600 K": [510, 320, 165, 55], "900 K": [591, 396, 217, 80]}, "c": {"300 K": [431, 255, 111, 26], "600 K": [557, 362, 178, 52], "900 K": [613, 416, 224, 75]}}, "conductivity_over_relaxation_time_1e18_per_ohm_m_s": {"300 K": [0.069, 0.61, 5.0, 43], "600 K": [0.054, 0.53, 4.9, 42], "900 K": [0.05, 0.5, 4.8, 41]}, "conductivity_over_relaxation_time_by_axis_1e18_per_ohm_m_s": {"a": {"300 K": [0.083, 0.7, 4.9, 41], "600 K": [0.057, 0.55, 4.8, 41], "900 K": [0.05, 0.49, 4.6, 40]}, "c": {"300 K": [0.042, 0.43, 5.3, 45], "600 K": [0.049, 0.49, 5.2, 44], "900 K": [0.05, 0.5, 5.0, 43]}}, "undoped_seebeck_coefficient_microvolt_per_K": {"900 K": -448}, "undoped_seebeck_coefficient_with_scattering_by_density_of_states_microvolt_per_K": {"900 K": -824}, "undoped_seebeck_coefficient_by_axis_microvolt_per_K": {"a": {"900 K": -435}, "c": {"900 K": -472}}, "undoped_conductivity_over_relaxation_time_1e18_per_ohm_m_s": {"900 K": 0.00025}, "undoped_conductivity_over_relaxation_time_by_axis_1e18_per_ohm_m_s": {"a": {"900 K": 0.00025}, "c": {"900 K": 0.00026}}, "undoped_carriers_of_each_sign_per_cm3": {"900 K": 1200000000000000.0}, "fermi_level_below_the_valence_band_top_eV": {"300 K": [-0.04, 0.03, 0.14, 0.45], "600 K": [-0.16, -0.04, 0.11, 0.44], "900 K": [-0.31, -0.13, 0.07, 0.43]}, "conductivity_mass_in_electron_masses": {"300 K": [0.41, 0.46, 0.56, 0.66], "600 K": [0.52, 0.53, 0.57, 0.67], "900 K": [0.57, 0.57, 0.59, 0.69]}, "seebeck_mass_in_electron_masses": {"300 K": [0.39, 0.46, 0.79, 0.9], "600 K": [0.64, 0.66, 0.79, 0.91], "900 K": [0.75, 0.76, 0.81, 0.91]}, "highest_power_factor_over_relaxation_time_1e10_W_per_m_K2_s": {"300 K": 5.2, "600 K": 16, "900 K": 28}, "doping_at_that_power_factor_per_cm3": {"300 K": 1e+20, "600 K": 2e+20, "900 K": 4e+20}, "seebeck_coefficient_at_that_power_factor_microvolt_per_K": {"300 K": 93, "600 K": 120, "900 K": 130}, "with_a_coefficient_of_at_least_100_microvolt_per_K": {"highest_power_factor_over_relaxation_time_1e10_W_per_m_K2_s": {"300 K": 5.2}, "doping_at_that_power_factor_per_cm3": {"300 K": 1e+20}, "seebeck_coefficient_at_that_power_factor_microvolt_per_K": {"300 K": 102}}, "gap_of_these_bands_eV": 1.51}, "structure": {"cell": {"a": 4.661, "c": 7.665}, "sites": [["Ag", "2d", "1/3", "2/3", 0.3789], ["Sr", "1a", 0, 0, 0], ["Te", "2d", "1/3", "2/3", 0.7525]], "relaxed_in": "r²SCAN+rVV10", "starting_structure": "a calculated one from the Open Quantum Materials Database"}, "ground_state": {"method": "r²SCAN+rVV10", "program": "dft", "energy_above_hull_meV_per_atom": 21, "magnetic_order": "none"}, "notes_on_the_results": {"notes": ["The bands are r²SCAN's, corrected by a fit to HSE06's own levels at 46 k-points. Near the edges the fit misses a point that is left out of it by about 1 meV, on average.", "The bands have a gap of 1.51 eV, against a gap of 1.21 eV in r²SCAN with spin–orbit coupling.", "Within 0.3 eV of their top, the valence bands have maxima at Γ (one valley) and at Γ (one valley, 0.10 eV lower).", "The undoped values hang on the gap, and the coefficient above all on the assumption that electrons and holes have the same relaxation time. At 900 K they hold only for a perfect crystal, since a real one's defects can outnumber so few carriers. At 900 K the coefficient can be tens of μV/K off, since the sums count no state over 18 kT from the Fermi level. At 300 and 600 K the gap is too wide for the sums to give them.", "The highest power factor is sought among the dopings of 10¹⁷ to 10²¹ per cm³ that give the coefficient the carriers' own sign, and leave the Fermi level within 0.5 eV of the gap. At 300 K its coefficient is under 100 μV/K in size, so the carriers' own conduction of heat would leave a poor thermoelectric.", "The remaining notes are on the crystal's structure and ground state.", "Learned potentials relaxed some other structures of this formula and put them higher, and DFT didn't calculate them, so one may still be lower."]}, "run_times": {"this_property": ["r²SCAN single point, 2 runs (5 atoms): 6 s (75 k-points) and 8 s (320 k-points) on 4 vCPUs (AMD EPYC).", "r²SCAN single point with band energies, 2 runs (5 atoms, 75 k-points): 7 s (bands at 7 k-points) and 11 s (bands at 68 k-points) on 4 vCPUs (AMD EPYC).", "r²SCAN+SOC single point with band energies, 3 runs (5 atoms, 75 k-points): from 11 s (bands at 7 k-points) to 17 s (bands at 19 k-points) on 4 vCPUs (AMD EPYC), summing to 45 s.", "r²SCAN+SOC single point with band energies (5 atoms, 75 k-points, bands at 50 k-points): 8 s on 16 vCPUs (AMD EPYC).", "Gaussian-process model of a hybrid's correction to the bands, 3 runs: 1 s each on 4 vCPUs (Intel Xeon), summing to 3 s.", "HSE06+SOC single point with band energies, 2 runs (5 atoms, 36 k-points, light settings): 69 s (bands at 17 k-points) and 86 s (bands at 22 k-points) on 16 vCPUs (AMD EPYC).", "BoltzTraP2, band interpolation and Boltzmann transport (5 atoms, 6 bands, 85 irreducible k-points): 4 s on 4 vCPUs (Intel Xeon).", "BoltzTraP2, band interpolation and search for valleys (5 atoms, 6 bands, 85 irreducible k-points): 2 s on 4 vCPUs (Intel Xeon).", "Together these used 49 vCPU-minutes."]}}